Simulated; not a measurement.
{"formula": "Ca2GaMoO6", "space_group": "P2_1/c", "property": "phonon spectrum", "method": {"name": "harmonic phonons by finite displacements in r²SCAN+U", "program": "The DFT code for the forces and phonopy 4.13 for the interpolation, with our own scripts for the force constants and sums", "known_error": "In our tests of r²SCAN on magnetic insulators, mostly with a U, the highest optical frequency at Γ, without any longitudinal shift, was typically 1% from the measured one and at worst 35% (17 crystals), and the entropy, which lacks the spins' part, up to 22% too low (4)."}, "notes": ["The force constants are from frozen waves at 8 distinct wavevectors, on a superlattice that is at least 10 Å across.", "The LO–TO splitting is from Born charges and ε∞ found by perturbation theory with PBEsol+U, on the crystal as relaxed in PBEsol+U, with a U of 4.38 eV on Mo, so the longitudinal modes and the highest frequency are less sure than the rest.", "The sums over the modes are given whether or not the crystal survives to each temperature, and leave out anharmonicity, thermal expansion and the spins' part.", "An instability between the calculated wavevectors could be missed, as could a weak one to a uniform strain.", "The Debye temperature is that of a Debye spectrum with the same mean frequency, and can lie far from the usual one, which rests on the sound waves.", "The dispersion's lines are in the reciprocal axes of the conventional cell, and run from Γ up to the wave that doubles the primitive cell. A point with * is interpolated, which is least sure for the lowest branches, and can make a real mode imaginary. At ζ = 0 the longitudinal modes have their shift for that direction.", "Wavevectors q are in the reciprocal axes of the conventional cell.", "The remaining notes are on the crystal's structure and ground state.", "The gap in r²SCAN+U may be too narrow, but a U on Mo or W can also open a gap in a crystal that is really a metal.", "r²SCAN+U can choose the wrong magnetic order, or give one to a crystal that really has none.", "A U can give moments to a compound with one d electron that really has none, as it does the metal SrVO₃, and VO₂, whose ions really pair."], "values": {"has_imaginary_modes": false, "highest_frequency_cm-1": 799, "optical_frequencies_at_gamma_cm-1": [117, 133, 136, 156, 156, 158, 171, 173, 174, 176, 185, 201, 209, 212, 215, 216, 222, 224, 238, 247, 254, 254, 263, 272, 276, 279, 304, 309, 314, 323, 333, 336, 344, 346, 347, 365, 376, 387, 422, 424, 429, 430, 439, 468, 468, 523, 530, 539, 579, 582, 587, 589, 604, 605, 716, 770, 799], "frequencies_at_zone_boundary_cm-1": {"q = (0, 0, 1/2)": [81, 81, 93, 93, 138, 138, 155, 155, 170, 170, 180, 180, 191, 191, 196, 196, 202, 202, 222, 222, 234, 234, 245, 245, 268, 268, 276, 276, 279, 279, 322, 322, 332, 332, 346, 346, 351, 351, 373, 373, 416, 416, 432, 432, 452, 452, 467, 467, 528, 528, 564, 564, 582, 582, 601, 601, 727, 727, 789, 789], "q = (1/2, 1/2, 1/2)": [91, 91, 116, 116, 138, 138, 139, 139, 157, 157, 166, 166, 172, 172, 190, 190, 198, 198, 233, 233, 251, 251, 255, 255, 275, 275, 276, 276, 292, 292, 320, 320, 339, 339, 359, 359, 379, 379, 381, 381, 400, 400, 425, 425, 464, 464, 465, 465, 537, 537, 577, 577, 584, 584, 621, 621, 728, 728, 768, 768], "q = (1/2, 0, 0)": [96, 107, 113, 115, 126, 137, 140, 156, 158, 159, 161, 165, 202, 203, 206, 208, 218, 220, 239, 241, 244, 246, 250, 254, 259, 264, 267, 272, 294, 298, 299, 328, 337, 347, 347, 357, 361, 365, 368, 387, 394, 399, 408, 409, 453, 469, 477, 483, 484, 496, 503, 525, 586, 610, 616, 628, 765, 771, 773, 774], "q = (0, 1/2, 1/2)": [105, 105, 116, 116, 122, 122, 141, 141, 146, 146, 172, 172, 207, 207, 212, 212, 230, 230, 240, 240, 251, 251, 254, 254, 267, 267, 279, 279, 292, 292, 309, 309, 327, 327, 332, 332, 376, 376, 380, 380, 405, 405, 410, 410, 460, 460, 468, 468, 487, 487, 519, 519, 605, 605, 619, 619, 774, 774, 778, 778], "q = (1/2, 0, 1/2)": [109, 109, 113, 113, 129, 129, 149, 149, 154, 154, 172, 172, 194, 194, 206, 206, 217, 217, 221, 221, 244, 244, 247, 247, 257, 257, 277, 277, 303, 303, 322, 322, 336, 336, 357, 357, 361, 361, 384, 384, 396, 396, 409, 409, 459, 459, 475, 475, 497, 497, 561, 561, 593, 593, 606, 606, 756, 756, 774, 774], "q = (0, 1/2, 0)": [110, 110, 122, 122, 136, 136, 136, 136, 159, 159, 170, 170, 184, 184, 202, 202, 209, 209, 238, 238, 247, 247, 256, 256, 267, 267, 285, 285, 295, 295, 318, 318, 323, 323, 344, 344, 359, 359, 399, 399, 404, 404, 413, 413, 454, 454, 473, 473, 504, 504, 561, 561, 581, 581, 613, 613, 766, 766, 775, 775], "q = (1/2, 1/2, 0)": [116, 116, 118, 118, 134, 134, 139, 139, 146, 146, 158, 158, 173, 173, 182, 182, 224, 224, 237, 237, 242, 242, 248, 248, 273, 273, 288, 288, 302, 302, 328, 328, 348, 348, 360, 360, 364, 364, 386, 386, 390, 390, 416, 416, 455, 455, 478, 478, 502, 502, 580, 580, 598, 598, 616, 616, 740, 740, 769, 769]}, "dispersion_cm-1": {"(ζ, 0, 0)": {"ζ = 0": [0, 0, 0, 117, 134, 136, 156, 156, 158, 171, 173, 174, 185, 192, 201, 209, 212, 215, 222, 224, 235, 238, 247, 254, 263, 267, 276, 279, 296, 304, 314, 321, 323, 333, 336, 344, 347, 365, 368, 379, 420, 424, 429, 430, 439, 468, 468, 475, 523, 530, 539, 579, 582, 589, 600, 605, 716, 722, 770, 799], "ζ = 1/4*": [58, 75, 122, 126, 134, 136, 143, 145, 153, 155, 171, 176, 188, 191, 204, 210, 213, 222, 225, 230, 233, 237, 243, 257, 265, 266, 282, 286, 294, 300, 309, 321, 321, 342, 344, 345, 351, 362, 368, 382, 405, 405, 421, 431, 448, 470, 482, 482, 502, 507, 516, 566, 587, 604, 606, 610, 740, 741, 776, 792], "ζ = 1/2": [96, 107, 113, 115, 126, 137, 140, 156, 158, 159, 161, 165, 202, 203, 206, 208, 218, 220, 239, 241, 244, 246, 250, 254, 259, 264, 267, 272, 294, 298, 299, 328, 337, 347, 347, 357, 361, 365, 368, 387, 394, 399, 408, 409, 453, 469, 477, 483, 484, 496, 503, 525, 586, 610, 616, 628, 765, 771, 773, 774]}, "(0, ζ, 0)": {"ζ = 0": [0, 0, 0, 118, 133, 140, 156, 156, 169, 172, 173, 174, 176, 185, 201, 209, 214, 215, 216, 224, 235, 241, 247, 254, 254, 272, 275, 279, 304, 307, 309, 314, 326, 336, 338, 344, 346, 365, 376, 387, 421, 422, 424, 430, 439, 452, 468, 477, 523, 530, 539, 579, 587, 589, 599, 604, 716, 750, 770, 799], "ζ = 1/4*": [61, 70, 106, 127, 130, 140, 141, 152, 164, 166, 174, 181, 181, 186, 191, 192, 199, 224, 227, 235, 236, 243, 244, 251, 272, 276, 279, 288, 290, 297, 319, 323, 330, 331, 336, 347, 347, 359, 380, 388, 411, 415, 423, 432, 439, 454, 473, 476, 510, 518, 542, 576, 584, 586, 608, 608, 736, 756, 771, 795], "ζ = 1/2": [110, 110, 122, 122, 136, 136, 136, 136, 159, 159, 170, 170, 184, 184, 202, 202, 209, 209, 238, 238, 247, 247, 256, 256, 267, 267, 285, 285, 295, 295, 318, 318, 323, 323, 344, 344, 359, 359, 399, 399, 404, 404, 413, 413, 454, 454, 473, 473, 504, 504, 561, 561, 581, 581, 613, 613, 766, 766, 775, 775]}, "(0, 0, ζ)": {"ζ = 0": [0, 0, 0, 117, 135, 136, 156, 156, 158, 171, 173, 174, 185, 187, 201, 209, 212, 215, 220, 222, 224, 238, 247, 254, 263, 271, 276, 279, 301, 305, 314, 318, 323, 333, 336, 344, 347, 364, 365, 384, 419, 424, 429, 430, 439, 468, 468, 469, 523, 530, 539, 580, 582, 589, 601, 605, 716, 722, 770, 799], "ζ = 1/4*": [43, 50, 82, 108, 123, 136, 146, 160, 162, 178, 180, 183, 187, 193, 200, 206, 207, 209, 212, 222, 224, 236, 246, 250, 267, 267, 276, 276, 286, 301, 312, 324, 332, 333, 341, 342, 346, 360, 367, 380, 416, 421, 431, 432, 443, 461, 468, 469, 525, 531, 546, 580, 581, 585, 601, 603, 721, 725, 777, 797], "ζ = 1/2": [81, 81, 93, 93, 138, 138, 155, 155, 170, 170, 180, 180, 191, 191, 196, 196, 202, 202, 222, 222, 234, 234, 245, 245, 268, 268, 276, 276, 279, 279, 322, 322, 332, 332, 346, 346, 351, 351, 373, 373, 416, 416, 432, 432, 452, 452, 467, 467, 528, 528, 564, 564, 582, 582, 601, 601, 727, 727, 789, 789]}}, "density_of_states": {"bin_width_cm-1": 40, "percent_of_modes": [0, 1, 4, 10, 9, 10, 9, 8, 9, 7, 6, 6, 3, 3, 4, 4, 0, 0, 3, 4]}, "mean_frequency_cm-1": 342, "mean_frequency_by_element_cm-1": {"Ca": 211, "Ga": 226, "Mo": 264, "O": 419}, "debye_temperature_of_the_mean_frequency_K": 657, "widest_gap_cm-1": 88, "branch_groups": [{"branches": 56, "range_cm-1": [0, 628], "kinetic_energy_percent": {"O": 58, "Ca": 21, "Ga": 11, "Mo": 10}}, {"branches": 4, "range_cm-1": [716, 799], "kinetic_energy_percent": {"O": 95}}], "zero_point_energy_meV_per_atom": 63.7, "vibrational_free_energy_meV_per_atom": {"50 K": 64, "100 K": 62, "200 K": 54, "298 K": 38, "600 K": -47, "1000 K": -217}, "vibrational_entropy_J_per_K_mol_atoms": {"50 K": 0.7, "100 K": 3.9, "200 K": 12.0, "298 K": 19.1, "600 K": 34.3, "1000 K": 46.5}, "isochoric_heat_capacity_J_per_K_mol_atoms": {"50 K": 2.1, "100 K": 7.7, "200 K": 15.7, "298 K": 19.6, "600 K": 23.3, "1000 K": 24.3}, "isochoric_specific_heat_at_298_K_J_per_g_K": 0.572, "mean_on_site_force_constant_N_per_m": {"Ca": 123, "Ga": 250, "Mo": 517, "O": 195}, "rms_displacement_along_one_axis_at_298_K_Å": {"Ca": 0.082, "Ga": 0.062, "Mo": 0.054, "O": 0.079}, "rms_displacement_along_one_axis_at_0_K_Å": {"Ca": 0.048, "Ga": 0.036, "Mo": 0.03, "O": 0.056}, "rms_displacement_by_axis_at_298_K_Å": {"Ca": {"a": 0.083, "b": 0.081, "c": 0.082}, "Ga": {"a": 0.065, "b": 0.061, "c": 0.062}, "Mo": {"a": 0.055, "b": 0.054, "c": 0.054}, "O": {"a": 0.08, "b": 0.079, "c": 0.079}}}, "structure": {"cell": {"a": 5.38, "b": 5.474, "c": 9.424, "beta": 125.3}, "sites": [["Ca", "4e", 0.2562, 0.0472, 0.7467], ["Ga", "2a", 0, 0, 0], ["Mo", "2d", 0.5, 0, 0.5], ["O", "4e", 0.1617, 0.0236, 0.2466], ["O", "4e", 0.2493, 0.7101, 0.0469], ["O", "4e", 0.3453, 0.2156, 0.0412]], "relaxed_in": "r²SCAN+U (U = 2.7 eV on Mo)", "starting_structure": "a calculated one from the Alexandria database"}, "ground_state": {"method": "r²SCAN+U", "program": "dft", "energy_above_hull_meV_per_atom": 26, "magnetic_order": "ferromagnetic"}, "notes_on_the_results": {"notes": ["The optical frequencies at Γ are without the shift of the longitudinal modes, which takes none above the highest.", "The zone's boundary is listed only where a wave doubles the cell. The softest mode there has 30% of its kinetic energy on Mo, 25% on Ga, 24% on O and 22% on Ca, and moves the atoms mostly along a.", "The forces are those of its calculated ferromagnetic order at 0 K."]}, "run_times": {"this_property": ["r²SCAN+U single point, 145 runs (spin-polarised): from 22 s (20 atoms, 128 k-points) to 3.1 min (40 atoms, 4×4×4 k-mesh) on 16 vCPUs, summing to 3.4 h.", "PBEsol+U single point, 4 runs (20 atoms, spin-polarised): from 7 s (24 k-points, light settings) to 23 s (36 k-points) on 4 vCPUs, summing to 56 s.", "PBEsol+U single point (20 atoms, 200 k-points, spin-polarised): 12 s on 16 vCPUs (AMD EPYC).", "PBEsol+U search for the lowest filling of the orbitals, 2 runs (20 atoms, 12 k-points, spin-polarised, light settings): 6 to 70 s each on 4 vCPUs (AMD EPYC).", "PBEsol+U relaxation (20 atoms, 36 k-points, spin-polarised, 7 steps): 22 s on 16 vCPUs (Intel Xeon).", "PBEsol+U single point with band energies, 3 runs (20 atoms, 200 k-points, spin-polarised): from 12 s (bands at 35 k-points) to 27 s (bands at 97 k-points) on 16 vCPUs, summing to 56 s.", "PBEsol+U DFPT permittivity and Born charges with their ground state (20 atoms, 96 k-points, further k-points of its own for the field's response, spin-polarised): 64 s on 16 vCPUs (AMD EPYC).", "phonopy, phonon spectrum and thermal properties from given force constants (20 atoms): 6 s on 4 vCPUs (AMD EPYC).", "phonopy, phonon density of states from given force constants (20 atoms): 3 s on 4 vCPUs (AMD EPYC).", "phonopy, phonon dispersion from given force constants (20 atoms): 1 s on 4 vCPUs (AMD EPYC).", "Together these used 55 vCPU-hours."]}}